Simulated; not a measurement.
{"formula": "TiIrAl", "space_group": "P-62m", "property": "Bader charges", "method": {"name": "r²SCAN, with Bader's analysis of the density", "program": "our DFT code", "known_error": "In our tests on over 100 crystals, our DFT code's and VASP's mean charges of an element differed by 0.01 e in the median, and by about 0.3 e at most, in perchlorates, where our DFT code's match a calculation with all the electrons."}, "notes": ["Sites are numbered by element in the order of the structure's list, and are given only where an element's atoms differ by 0.05 e or more.", "A Bader charge is not an oxidation state: in a salt it's usually smaller, and in an alloy it also counts how the atoms share the space.", "Our own script averages the atoms' charges, and gives any maximum of the density on a bond between two like atoms of a non-metal or metalloid to those atoms.", "Electrons between the atoms, as in an electride, count as an atom's unless the density has a maximum there.", "The values leave out spin–orbit coupling."], "structure": {"cell": {"a": 7.25, "c": 2.983}, "sites": [["Ti", "3f", 0.3842, 0, 0], ["Ir", "1a", 0, 0, 0], ["Ir", "2d", "1/3", "2/3", 0.5], ["Al", "3g", 0.7163, 0, 0.5]], "relaxed_in": "r²SCAN", "starting_structure": "a calculated one from the Open Quantum Materials Database"}, "values": {"mean_charges_e": {"Ti": 1.47, "Ir": -3.24, "Al": 1.78}, "charges_of_unlike_sites_e": {"Ir1": -3.64, "Ir2": -3.04}, "mean_basin_volumes_Å3": {"Ti": 9.8, "Ir": 28.7, "Al": 6.8}}, "ground_state": {"method": "r²SCAN", "program": "our DFT code", "energy_above_hull_meV_per_atom": 17, "magnetic_order": "none"}, "run_times": {"this_property": ["Our DFT code, r²SCAN single point with Bader charges (9 atoms, 833 k-points): 41 s on 4 vCPUs (AMD EPYC)."]}}